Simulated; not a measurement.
{"formula": "SrGeF", "space_group": "R-3m", "property": "phonon spectrum", "method": {"name": "harmonic phonons by finite displacements in r²SCAN", "program": "The DFT code for the forces and phonopy 4.13 for the interpolation, with our own scripts for the force constants and sums", "known_error": "In our tests of r²SCAN on insulators without moments, the highest optical frequency at Γ, without any longitudinal shift, was typically 1.3% from the measured one (91 crystals) and the entropy at 298 K 1.2% (62), with nine in ten within about 6 and 4%, but one soft polar mode was 30% too low."}, "notes": ["The force constants are from frozen waves at 8 distinct wavevectors, on a superlattice that is at least 16 Å across.", "The LO–TO splitting is from Born charges and ε∞ found by perturbation theory with r²SCAN.", "The optical frequencies at Γ are without the shift of the longitudinal modes.", "The sums over the modes are given whether or not the crystal survives to each temperature, and leave out anharmonicity and thermal expansion.", "An instability between the calculated wavevectors could be missed, as could a weak one to a uniform strain.", "The Debye temperature is that of a Debye spectrum with the same mean frequency, and can lie far from the usual one, which rests on the sound waves.", "The dispersion's lines are in the reciprocal axes of the conventional cell, and run from Γ up to the wave that doubles the primitive cell. A point with * is interpolated, which is least sure for the lowest branches, and can make a real mode imaginary. At ζ = 0 the longitudinal modes have their shift for that direction.", "Wavevectors q are in the reciprocal axes of the conventional cell."], "structure": {"cell": {"a": 4.085, "c": 25.956}, "sites": [["Sr", "6c", 0, 0, 0.1017], ["Ge", "6c", 0, 0, 0.3528], ["F", "6c", 0, 0, 0.1978]], "relaxed_in": "r²SCAN", "starting_structure": "a calculated one from the Alexandria database"}, "values": {"has_imaginary_modes": false, "highest_frequency_cm-1": 348, "optical_frequencies_at_gamma_cm-1": [91, 91, 101, 101, 127, 170, 206, 206, 233, 235, 235, 245, 247, 247, 281], "highest_longitudinal_frequency_at_gamma_cm-1": 347, "frequencies_at_zone_boundary_cm-1": {"q = (0, 0, 3/2)": [49, 49, 60, 60, 83, 87, 111, 111, 184, 209, 209, 233, 235, 235, 244, 244, 281, 348], "q = (0, 1/2, 1)": [70, 74, 99, 110, 117, 130, 140, 161, 175, 196, 200, 205, 215, 216, 229, 256, 283, 285], "q = (1/2, 0, 1/2)": [83, 86, 92, 96, 120, 122, 129, 167, 176, 194, 198, 206, 216, 217, 229, 256, 281, 293]}, "dispersion_cm-1": {"(ζ, 0, 0)": {"ζ = 0": [0, 0, 0, 91, 91, 101, 104, 127, 170, 206, 233, 235, 235, 238, 245, 247, 247, 281], "ζ = 3/8*": [79, 83, 86, 95, 104, 127, 148, 152, 165, 196, 197, 210, 216, 221, 232, 255, 280, 292], "ζ = 3/4": [54, 55, 78, 99, 111, 123, 129, 134, 157, 202, 203, 218, 222, 224, 238, 251, 279, 287], "ζ = 9/8*": [44, 54, 68, 77, 80, 113, 113, 116, 163, 205, 217, 225, 231, 235, 237, 247, 285, 295], "ζ = 3/2": [70, 74, 99, 110, 117, 130, 140, 161, 175, 196, 200, 205, 215, 216, 229, 256, 283, 285]}, "(ζ, ζ, 0)": {"ζ = 0": [0, 0, 0, 91, 91, 101, 104, 127, 170, 206, 233, 235, 235, 238, 245, 247, 247, 281], "ζ = 1/6*": [60, 83, 88, 96, 110, 120, 124, 143, 164, 199, 200, 218, 222, 226, 227, 254, 276, 288], "ζ = 1/4": [76, 89, 90, 123, 124, 133, 143, 153, 157, 192, 197, 207, 209, 214, 222, 259, 283, 288], "ζ = 1/3*": [82, 98, 101, 111, 127, 141, 143, 159, 160, 188, 200, 202, 203, 207, 219, 262, 284, 285], "ζ = 1/2": [70, 74, 99, 110, 117, 130, 140, 161, 175, 196, 200, 205, 215, 216, 229, 256, 283, 285]}, "(0, 0, ζ)": {"ζ = 0": [0, 0, 0, 91, 91, 101, 101, 138, 170, 206, 206, 233, 235, 235, 247, 247, 281, 347], "ζ = 3/8*": [14, 14, 22, 86, 86, 104, 104, 132, 173, 207, 207, 233, 235, 235, 246, 246, 281, 347], "ζ = 3/4*": [28, 28, 44, 78, 78, 108, 108, 119, 179, 208, 208, 233, 235, 235, 246, 246, 281, 348], "ζ = 9/8*": [41, 41, 65, 68, 68, 103, 110, 110, 183, 209, 209, 233, 235, 235, 245, 245, 281, 348], "ζ = 3/2": [49, 49, 60, 60, 83, 87, 111, 111, 184, 209, 209, 233, 235, 235, 244, 244, 281, 348]}}, "density_of_states": {"bin_width_cm-1": 20, "percent_of_modes": [0, 1, 2, 7, 10, 10, 9, 6, 6, 6, 17, 10, 5, 2, 10, 0, 0, 0]}, "mean_frequency_cm-1": 173, "mean_frequency_by_element_cm-1": {"Sr": 126, "Ge": 161, "F": 232}, "debye_temperature_of_the_mean_frequency_K": 332, "widest_gap_cm-1": 0, "zero_point_energy_meV_per_atom": 32.2, "vibrational_free_energy_meV_per_atom": {"50 K": 32, "100 K": 28, "200 K": 10, "298 K": -19, "600 K": -150, "1000 K": -383}, "vibrational_entropy_J_per_K_mol_atoms": {"50 K": 3.0, "100 K": 10.5, "200 K": 23.6, "298 K": 32.6, "600 K": 49.5, "1000 K": 62.1}, "isochoric_heat_capacity_J_per_K_mol_atoms": {"50 K": 6.6, "100 K": 15.3, "200 K": 21.7, "298 K": 23.4, "600 K": 24.5, "1000 K": 24.8}, "isochoric_specific_heat_at_298_K_J_per_g_K": 0.391, "mean_on_site_force_constant_N_per_m": {"Sr": 93, "Ge": 126, "F": 63}, "rms_displacement_along_one_axis_at_298_K_Å": {"Sr": 0.093, "Ge": 0.087, "F": 0.107}, "rms_displacement_along_one_axis_at_0_K_Å": {"Sr": 0.042, "Ge": 0.042, "F": 0.065}, "rms_displacement_by_axis_at_298_K_Å": {"Sr": {"c": 0.097, "perpendicular to c": 0.092}, "Ge": {"c": 0.089, "perpendicular to c": 0.086}, "F": {"c": 0.102, "perpendicular to c": 0.11}}}, "ground_state": {"method": "r²SCAN", "program": "dft", "energy_above_hull_meV_per_atom": 32, "magnetic_order": "none"}, "notes_on_the_results": {"notes": ["The zone's boundary is listed only where a wave doubles the cell. The softest mode there has 64% of its kinetic energy on Ge and 34% on Sr, and moves the atoms mostly perpendicular to c. Ge moves furthest.", "The spectrum has no gap wider than 6 cm⁻¹.", "The remaining notes are on the crystal's structure and ground state.", "At its size, the gap in r²SCAN is typically 20 to 40% too narrow, by our tests, and can be under half the real one."]}, "run_times": {"this_property": ["r²SCAN single point (6 atoms, 512 k-points): 11 s on 4 vCPUs (AMD EPYC).", "r²SCAN single point, 43 runs: from 10 s (6 atoms, 512 k-points) to 57 s (24 atoms, 128 k-points) on 16 vCPUs (AMD EPYC), summing to 23 min.", "r²SCAN DFPT permittivity and Born charges with their ground state (6 atoms, 392 k-points, further k-points of its own for the field's response): 58 s on 16 vCPUs (AMD EPYC).", "phonopy, phonon spectrum and thermal properties from given force constants (6 atoms): 2 s on 4 vCPUs (AMD EPYC).", "phonopy, phonon density of states from given force constants (6 atoms): 2 s on 4 vCPUs (AMD EPYC).", "phonopy, phonon dispersion from given force constants (6 atoms): 2 s on 4 vCPUs (AMD EPYC).", "Together these used 6.4 vCPU-hours."]}}